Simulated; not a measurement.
{"formula": "K2Ni(CO3)2·4H2O", "space_group": "P2_1/c", "property": "electronic permittivity and Born charges", "method": {"name": "HSE06 perturbation theory, with the ions held, on the structure from r²SCAN+U+rVV10 (U = 2.4 eV on Ni), in its magnetic order", "program": "dft", "known_error": "In our tests of HSE06 on 15 magnetic insulators, beside four in which it gave no value or didn't finish, the electronic permittivity was typically 6% from the measured one, and no crystal's mean error was much over 10%, except in two compounds of Eu, whose values were 20 and 51% too high, but no tested crystal was molecular or hydrogen-bonded."}, "notes": ["The indices and the reflectance, at normal incidence, hold well below the gap and above the vibrations, and the polarisability is by Clausius and Mossotti's relation. A single permittivity is a mean over directions, and the single index and the reflectance follow from the mean electronic permittivity. The principal indices are listed lowest first, and the birefringence is their spread.", "Tensors have x along a and y in the plane of a and b, and a Born tensor is that of the atom at its site's listed position, with a row for each direction of the field. An element's sites are numbered in the structure's order.", "The structure's stability wasn't tested in HSE06.", "The remaining notes are on the crystal's structure and ground state.", "In our tests on oxides of divalent Mn or Ni, the gap in r²SCAN with a U was mostly too narrow, by up to 1.8 eV.", "r²SCAN+U+rVV10 can choose the wrong magnetic order, or give one to a crystal that really has none."], "caution": "The crystal's structure or ground state is in some doubt; see the notes after the results.", "structure": {"cell": {"a": 6.586, "b": 6.122, "c": 12.02, "beta": 112.05}, "sites": [["K", "4e", 0.2329, 0.1367, 0.3156], ["Ni", "2a", 0, 0, 0], ["H", "4e", 0.1917, 0.654, 0.3602], ["H", "4e", 0.2032, 0.696, 0.9736], ["H", "4e", 0.3074, 0.1873, 0.5703], ["H", "4e", 0.429, 0.0905, 0.108], ["C", "4e", 0.2563, 0.6442, 0.1723], ["O", "4e", 0.101, 0.7224, 0.4012], ["O", "4e", 0.1212, 0.6948, 0.6493], ["O", "4e", 0.301, 0.1568, 0.0454], ["O", "4e", 0.3179, 0.5499, 0.2751], ["O", "4e", 0.3298, 0.5757, 0.0927]], "relaxed_in": "r²SCAN+U+rVV10 (U = 2.4 eV on Ni)", "starting_structure": "a measured one from the Crystallography Open Database"}, "values": {"electronic_permittivity": 2.36, "refractive_index": 1.54, "principal_refractive_indices": [1.5, 1.535, 1.574], "birefringence": 0.074, "reflectance_below_the_gap": 0.045, "electronic_polarisability_Å3_per_formula_unit": 16.7, "electronic_permittivity_tensor": [[2.25, 0, -0.03], [0, 2.36, 0], [-0.03, 0, 2.47]], "born_charges_e": [{"site": "K", "mean": 1.2, "tensor": [[1.24, -0.04, -0.01], [0.03, 1.21, 0.02], [-0.02, -0.01, 1.16]]}, {"site": "Ni", "mean": 1.98, "tensor": [[1.91, -0.18, 0.16], [-0.01, 2.11, -0.12], [0.18, -0.06, 1.94]]}, {"site": "H1", "mean": 0.69, "tensor": [[0.86, -0.3, -0.5], [-0.14, 0.38, 0.09], [-0.66, 0.3, 0.83]]}, {"site": "H2", "mean": 0.73, "tensor": [[0.25, -0.06, 0.07], [-0.11, 0.61, -0.47], [0.23, -0.56, 1.34]]}, {"site": "H3", "mean": 0.68, "tensor": [[0.29, 0.14, -0.04], [0.06, 1.42, -0.22], [-0.04, -0.27, 0.33]]}, {"site": "H4", "mean": 0.61, "tensor": [[0.68, -0.17, 0.4], [-0.05, 0.34, -0.04], [0.41, -0.2, 0.83]]}, {"site": "C", "mean": 2.14, "tensor": [[1.63, -1.08, -0.6], [-1.28, 1.96, -0.43], [-0.55, -0.83, 2.84]]}, {"site": "O1", "mean": -1.3, "tensor": [[-1.08, -0.05, 0.35], [-0.17, -1.15, -0.13], [0.31, -0.33, -1.68]]}, {"site": "O2", "mean": -1.42, "tensor": [[-1.25, -0.69, -0.1], [-0.77, -1.78, -0.4], [-0.22, -0.57, -1.23]]}, {"site": "O3", "mean": -1.18, "tensor": [[-1.12, 0.07, -0.22], [-0.12, -1.38, -0.13], [-0.25, -0.01, -1.03]]}, {"site": "O4", "mean": -1.6, "tensor": [[-1.17, 0.16, 0.05], [0.11, -1.19, 0.49], [0.18, 0.53, -2.45]]}, {"site": "O5", "mean": -1.56, "tensor": [[-1.3, 0.4, 0.52], [0.46, -1.47, -0.19], [0.5, -0.1, -1.91]]}]}, "ground_state": {"method": "r²SCAN+U+rVV10", "program": "dft", "energy_above_hull_meV_per_atom": 0, "magnetic_order": "ferromagnetic", "kind_of_order_is_decided_in_this_method": false}, "notes_on_the_results": {"notes": ["The remaining notes are on the crystal's structure and ground state.", "The magnetic order is undecided, since the lowest states are too close to rank with confidence."]}, "run_times": {"this_property": ["HSE06 single point (46 atoms, 9 k-points, spin-polarised): 35 s on 16 vCPUs (Intel Xeon).", "HSE06 DFPT permittivity and Born charges with their ground state (46 atoms, 9 k-points, further k-points of its own for the field's response, spin-polarised): 6.1 min on 32 vCPUs (AMD EPYC).", "Together these used 3.4 vCPU-hours."]}}